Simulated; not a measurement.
{"formula": "RaICl", "space_group": "Pnma", "property": "electric field gradients and quadrupole couplings", "method": {"name": "r²SCAN+rVV10", "program": "dft", "known_error": "In our tests on 74 crystals, 83 quadrupole couplings of various elements lay typically 10% from the measured ones, and within 25% four times in five, though small ones can be far off."}, "notes": ["The gradients are for atoms at rest. Vzz is the tensor's principal value of largest size. A coupling is the size of eQVzz/h, for the isotope's tabulated quadrupole moment Q (Stone, IAEA, INDC(NDS)-0833, 2021).", "Spin–orbit coupling is left out, which can move the gradients at and beside I. In our tests it moved some heavy elements' by next to nothing, and Bi's in Bi₂Se₃ by over half.", "We haven't compared a gradient at Ra with measurement, so the known error doesn't cover it.", "The remaining notes are on the crystal's structure and ground state.", "Nearly all the compounds of Ra from which the hull is built are copies of like elements' compounds, so a missing competing phase is likelier than usual.", "The gap of a halide in r²SCAN+rVV10 is typically 25 to 35% too narrow, by our tests.", "With spin–orbit coupling a gap in r²SCAN+rVV10 is usually too narrow, so it needn't be nearer the real one than the gap without."], "structure": {"cell": {"a": 8.726, "b": 5.132, "c": 9.829}, "sites": [["Ra", "4c", 0.2194, 0.25, 0.1186], ["I", "4c", 0.4777, 0.25, 0.8265], ["Cl", "4c", 0.3542, 0.25, 0.4317]], "relaxed_in": "r²SCAN+rVV10", "starting_structure": "a guess, made by putting other elements into another crystal's structure, with its cell estimated from like compounds, by learned potentials and a fit to DFT's volumes"}, "values": {"sites": {"Ra": {"Vzz_1e21_V_per_m2": 5.33, "asymmetry": 0.44}, "I": {"Vzz_1e21_V_per_m2": -6.4, "asymmetry": 0.06, "isotope": "127I", "quadrupole_coupling_size_MHz": 106, "highest_NQR_line_MHz": 31.9}, "Cl": {"Vzz_1e21_V_per_m2": 0.85, "asymmetry": 0.01, "Vzz_axis": "at 54° to its shortest bond (to Ra)", "isotope": "35Cl", "quadrupole_coupling_size_MHz": 1.68, "highest_NQR_line_MHz": 0.842}}}, "ground_state": {"method": "r²SCAN+rVV10", "program": "dft", "energy_above_hull_meV_per_atom": 0, "magnetic_order": "none"}, "notes_on_the_results": {"notes": ["Among the atoms of Cl, Vzz lies along 2 different directions.", "By Löwdin's projections, Cl's p orbital along the axis of Vzz holds 1.82 electrons, and the two across it 1.84 each on average. These counts move charge from anions to cations, so they compare only between sites with like neighbours, and to about 0.03 electron. In our tests an imbalance of under 0.2 electron followed the gradient poorly."]}, "run_times": {"this_property": ["r²SCAN+rVV10 single point with electric field gradients (12 atoms, 90 k-points): 48 s on 4 vCPUs (Intel Xeon).", "r²SCAN+rVV10 single point (12 atoms, 90 k-points): 64 s on 4 vCPUs (Intel Xeon).", "Together these used 7.5 vCPU-minutes."]}}